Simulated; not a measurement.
{"formula": "LuY3O6", "space_group": "C2", "property": "electric field gradients and quadrupole couplings", "method": {"name": "r²SCAN", "program": "dft", "known_error": "In our tests on 74 crystals, 83 quadrupole couplings of various elements lay typically 10% from the measured ones, and within 25% four times in five, though small ones can be far off."}, "notes": ["The gradients are for atoms at rest. Vzz is the tensor's principal value of largest size. A coupling is the size of eQVzz/h, for the isotope's tabulated quadrupole moment Q (Stone, IAEA, INDC(NDS)-0833, 2021). A site's number counts its element's sites in the structure's order.", "Spin–orbit coupling is left out, which can move the gradients at and beside Lu. In our tests it moved some heavy elements' by next to nothing, and Bi's in Bi₂Se₃ by over half.", "The remaining notes are on the crystal's structure and ground state.", "The gap in r²SCAN is typically 20 to 30% too narrow, by our tests."], "caution": "Some of these results are doubtful; see the notes after them.", "structure": {"cell": {"a": 14.913, "b": 10.548, "c": 10.543, "beta": 134.99}, "sites": [["Lu", "2a", 0, 0, 0], ["Lu", "2a", 0, 0.498, 0], ["Lu", "4c", 0.249, 0.2819, 0.2166], ["Y", "2b", 0, 0.0636, 0.5], ["Y", "2b", 0, 0.5656, 0.5], ["Y", "4c", 0.0009, 0.2808, 0.2478], ["Y", "4c", 0.0005, 0.7827, 0.7504], ["Y", "4c", 0.2174, 0.5319, 0.4671], ["Y", "4c", 0.2187, 0.0319, 0.969], ["Y", "4c", 0.249, 0.7819, 0.2809], ["O", "4c", 0.0959, 0.6501, 0.2038], ["O", "4c", 0.0981, 0.4119, 0.4879], ["O", "4c", 0.0995, 0.1517, 0.995], ["O", "4c", 0.1017, 0.9104, 0.7087], ["O", "4c", 0.128, 0.9249, 0.2778], ["O", "4c", 0.1285, 0.423, 0.9793], ["O", "4c", 0.1301, 0.1409, 0.4787], ["O", "4c", 0.1305, 0.6427, 0.7814], ["O", "4c", 0.1395, 0.8818, 0.0202], ["O", "4c", 0.1409, 0.1842, 0.7626], ["O", "4c", 0.1417, 0.3798, 0.2587], ["O", "4c", 0.1432, 0.6863, 0.5239]], "relaxed_in": "r²SCAN", "starting_structure": "a guess, made by putting other elements into another crystal's structure, and relaxing or resizing it with learned potentials"}, "values": {"sites": {"Lu1": {"Vzz_1e21_V_per_m2": -12.6, "asymmetry": 0.41, "isotope": "175Lu", "quadrupole_coupling_size_MHz": 1061, "highest_NQR_line_MHz": 224}, "Lu2": {"Vzz_1e21_V_per_m2": -12.3, "asymmetry": 0.36, "isotope": "175Lu", "quadrupole_coupling_size_MHz": 1040, "highest_NQR_line_MHz": 220}, "Lu3": {"Vzz_1e21_V_per_m2": -13.3, "asymmetry": 0.23, "isotope": "175Lu", "quadrupole_coupling_size_MHz": 1125, "highest_NQR_line_MHz": 240}, "Y1": {"Vzz_1e21_V_per_m2": -5.78, "asymmetry": 0.42}, "Y2": {"Vzz_1e21_V_per_m2": -5.61, "asymmetry": 0.38}, "Y3": {"Vzz_1e21_V_per_m2": 12.2, "asymmetry": 0.09}, "Y4": {"Vzz_1e21_V_per_m2": 12.2, "asymmetry": 0.09}, "Y5": {"Vzz_1e21_V_per_m2": -6.58, "asymmetry": 0.51}, "Y6": {"Vzz_1e21_V_per_m2": -6.57, "asymmetry": 0.3}, "Y7": {"Vzz_1e21_V_per_m2": -7.02, "asymmetry": 0.44}, "O1": {"Vzz_1e21_V_per_m2": 1.32, "asymmetry": 0.94, "Vzz_axis": "at 73° to its shortest bond (to Lu)", "isotope": "17O", "quadrupole_coupling_size_MHz": 0.816, "highest_NQR_line_MHz": 0.218}, "O2": {"Vzz_1e21_V_per_m2": 1.48, "asymmetry": 0.52, "Vzz_axis": "at 78° to its shortest bond (to Y)", "isotope": "17O", "quadrupole_coupling_size_MHz": 0.914, "highest_NQR_line_MHz": 0.261}, "O3": {"Vzz_1e21_V_per_m2": 1.51, "asymmetry": 0.82, "Vzz_axis": "at 71° to its shortest bond (to Lu)", "isotope": "17O", "quadrupole_coupling_size_MHz": 0.937, "highest_NQR_line_MHz": 0.255}, "O4": {"Vzz_1e21_V_per_m2": 1.66, "asymmetry": 0.49, "Vzz_axis": "at 25° to its shortest bond (to Lu)", "isotope": "17O", "quadrupole_coupling_size_MHz": 1.03, "highest_NQR_line_MHz": 0.296}, "O5": {"Vzz_1e21_V_per_m2": 1.62, "asymmetry": 0.53, "Vzz_axis": "at 24° to its shortest bond (to Lu)", "isotope": "17O", "quadrupole_coupling_size_MHz": 1.0, "highest_NQR_line_MHz": 0.287}, "O6": {"Vzz_1e21_V_per_m2": 1.48, "asymmetry": 0.7, "Vzz_axis": "at 23° to its shortest bond (to Lu)", "isotope": "17O", "quadrupole_coupling_size_MHz": 0.916, "highest_NQR_line_MHz": 0.255}, "O7": {"Vzz_1e21_V_per_m2": 1.36, "asymmetry": 0.55, "Vzz_axis": "at 78° to its shortest bond (to Y)", "isotope": "17O", "quadrupole_coupling_size_MHz": 0.844, "highest_NQR_line_MHz": 0.241}, "O8": {"Vzz_1e21_V_per_m2": 1.2, "asymmetry": 0.85, "Vzz_axis": "at 78° to its shortest bond (to Y)", "isotope": "17O", "quadrupole_coupling_size_MHz": 0.743, "highest_NQR_line_MHz": 0.201}, "O9": {"Vzz_1e21_V_per_m2": 1.18, "asymmetry": 0.92, "Vzz_axis": "at 79° to its shortest bond (to Y)", "isotope": "17O", "quadrupole_coupling_size_MHz": 0.733, "highest_NQR_line_MHz": 0.196}, "O10": {"Vzz_1e21_V_per_m2": 1.24, "asymmetry": 0.65, "Vzz_axis": "at 76° to its shortest bond (to Y)", "isotope": "17O", "quadrupole_coupling_size_MHz": 0.768, "highest_NQR_line_MHz": 0.215}, "O11": {"Vzz_1e21_V_per_m2": -1.1, "asymmetry": 0.96, "Vzz_axis": "at 53° to its shortest bond (to Lu)", "isotope": "17O", "quadrupole_coupling_size_MHz": 0.682, "highest_NQR_line_MHz": 0.182}, "O12": {"Vzz_1e21_V_per_m2": 1.15, "asymmetry": 0.91, "Vzz_axis": "at 70° to its shortest bond (to Lu)", "isotope": "17O", "quadrupole_coupling_size_MHz": 0.713, "highest_NQR_line_MHz": 0.191}}}, "ground_state": {"method": "r²SCAN", "program": "dft", "energy_above_hull_meV_per_atom": 2, "magnetic_order": "none"}, "notes_on_the_results": {"notes": ["By Löwdin's projections, O3's p orbital along the axis of Vzz holds 1.66 electrons, and the two across it 1.68 each on average; O4's p orbital along the axis of Vzz holds 1.67 electrons, and the two across it 1.68 each on average; O5's p orbital along the axis of Vzz holds 1.67 electrons, and the two across it 1.68 each on average. These counts move charge from anions to cations, so they compare only between sites with like neighbours, and to about 0.03 electron. In our tests an imbalance of under 0.2 electron followed the gradient poorly.", "Where the asymmetry is near 1, Vzz's sign and axis say little."]}, "run_times": {"this_property": ["r²SCAN single point with electric field gradients (40 atoms, 4×4×4 k-mesh): 33 s on 16 vCPUs (AMD EPYC).", "r²SCAN single point (40 atoms, 4×4×4 k-mesh): 52 s on 16 vCPUs (AMD EPYC).", "Together these used 23 vCPU-minutes."]}}